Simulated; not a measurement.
{"formula": "SrSO3", "space_group": "P2_1/m", "property": "Bader charges", "method": {"name": "r²SCAN, with Bader's analysis of the density", "program": "our DFT code", "known_error": "In our tests on over 100 crystals, our DFT code's and VASP's mean charges of an element differed by 0.01 e in the median, and by about 0.3 e at most, in perchlorates, where our DFT code's match a calculation with all the electrons."}, "notes": ["A Bader charge is not an oxidation state: in a salt it's usually smaller, and in an alloy it also counts how the atoms share the space.", "Our own script averages the atoms' charges, and gives any maximum of the density on a bond between two like atoms of a non-metal or metalloid to those atoms.", "The remaining notes are on the crystal's structure and ground state.", "The gap in r²SCAN is typically 20 to 30% too narrow, by our tests."], "structure": {"cell": {"a": 4.435, "b": 5.273, "c": 6.285, "beta": 105.89}, "sites": [["Sr", "2e", 0.1583, 0.25, 0.2776], ["S", "2e", 0.4237, 0.25, 0.8285], ["O", "2e", 0.7826, 0.25, 0.8745], ["O", "4f", 0.3164, 0.0212, 0.6758]], "relaxed_in": "r²SCAN", "starting_structure": "a calculated one from the Open Quantum Materials Database"}, "values": {"mean_charges_e": {"Sr": 1.69, "S": 2.59, "O": -1.43}, "mean_basin_volumes_Å3": {"Sr": 16.6, "S": 10.1, "O": 14.7}}, "ground_state": {"method": "r²SCAN", "program": "our DFT code", "energy_above_hull_meV_per_atom": 71, "magnetic_order": "none"}, "run_times": {"this_property": ["Our DFT code, r²SCAN single point with Bader charges (10 atoms, 270 k-points): 20 s on 4 vCPUs (AMD EPYC)."]}}